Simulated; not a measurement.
{"fragment": "SiH3OC(CH3)(CHC(CH3)(O))", "formula": "SiC5H10O2", "face": "NiSi(111)", "about": "Part of a network of reactions for the thermal atomic layer deposition of NiSi on itself. The slab was cut from the crystal at rev-vdW-DF2's lattice (a = 5.156, b = 3.364, c = 5.600 Å), and is 8.2 Å thick, with its lowest 57% of atoms held and Ni and Si outermost. In rev-vdW-DF2 it had the lowest surface energy, by only 1 to 3%, of 39 endings of 9 low-index faces that aren't polar, each in its smallest cell, at chemical potentials midway between those of the film's equilibria with its two neighbouring solids. In rev-vdW-DF2's tests of this slab with Cl, CO and an adatom, a finer k-mesh than the energies' moved an energy of adsorption by up to 0.01 eV (0.8%), a wider cell (where the site was the same) by 0.009 eV (0.7%), and more held layers by 0.03 eV (2.3%), where the percentages are of those energies' mean size.", "method": "Plane-wave PAW DFT. rev-vdW-DF2 made the structures and vibrations, from starts that learned potentials proposed, and r²SCAN+rVV10, optB88-vdW and RPBE are single points on those structures. optB88-vdW is close kin to rev-vdW-DF2, so their agreement shows little, and RPBE has no dispersion, so it binds large fragments too weakly. A star marks what is adsorbed. Each fragment is alone in its cell on a clean face, where a film that grows is crowded and rough. Energies are electronic, with no zero-point energy unless they say so. The slab is Ni42Si48, with its lowest 51 atoms held, in a cell of 1.16 nm² by 25 Å, with a dipole correction. Its k-mesh is 2×2 shifted for structures and 3×3 shifted for energies, which are extrapolated from a Gaussian smearing of 0.2 eV. Each energy had a search for lower electronic states. rev-vdW-DF2's also tested for a magnet, and the other methods have spin only where it found one. Free molecules and solids were relaxed in rev-vdW-DF2 too, in cells and meshes of their own, and each method has one cutoff for them and the slab. Atoms count as bonded within 1.22 times the sum of their covalent radii plus 0.1 Å, and hollows of different stacking aren't told apart. Wavenumbers are with the slab held still, so by the reduced mass the stretch of a bond to one of its atoms is too low, by up to about half where that atom is much the lighter.", "search": "The learned potential PET-MAD relaxed 112 starts, which were made by bringing the free molecule down onto the face, and as that could put its centre on the slab, 72 more that were docked. It then tried 96 changes to the lowest. Another learned potential relaxed 144 more starts. DFT relaxed 5 of the proposed structures.", "known_errors": ["Against 9 binding energies of H, O and small molecules on Ru, Rh and Ir, derived from measurements, the mean absolute error was 0.33 eV (29% of the mean size) in rev-vdW-DF2, 0.49 (43%) in r²SCAN+rVV10, 0.33 (29%) in optB88-vdW and 0.29 (25%) in RPBE. In rev-vdW-DF2, all of them were too strong. RPBE's error is mostly that of NH₃ and two alkanes, which it binds too weakly or not at all. In rev-vdW-DF2, 7 differences between them of over 0.2 eV (0.61 on average) were 25% off, and 100% had the right sign. So rev-vdW-DF2 missed our pass mark (0.2 eV and 25%, with differences under 50% off and 85% right in sign). Trends between faces are barely tested. No measured case had a halogen, a precursor or a large ligand, or was on Mo or a compound.", "A random 75 early fragments were searched again, about three times as hard and from another seed. In rev-vdW-DF2 that found a state over 0.1 eV lower (3% of a mean formation energy) in 6 of them, by at most 0.8 eV. The larger ones among them had had about 50 to 65 starts on PET-MAD, where later ones have 112."], "first_starts_that_became_something_else_on_PET-MAD": {"SiH2OC(CH3)(CHC(CH3)(O))* + H*": 4}, "adsorption_energy_eV": {"reaction": "SiH3OC(CH3)(CHC(CH3)(O))(g) → SiH3OC(CH3)(CHC(CH3)(O))*", "rev-vdW-DF2": -2.13, "r²SCAN+rVV10": -2.37, "optB88-vdW": -2.25, "RPBE": -0.35, "range": "2.02 eV, 114% of their mean size (0.24 eV without RPBE)", "signs": "agree"}, "formation_energy_eV": {"reaction": "5 CH4(g) + 2 H2O(g) + SiH4(g) → SiH3OC(CH3)(CHC(CH3)(O))* + 9 H2(g)", "rev-vdW-DF2": 3.02, "r²SCAN+rVV10": 3.46, "optB88-vdW": 2.75, "RPBE": 5.85, "range": "3.10 eV, 82% of their mean size (0.71 eV without RPBE)", "signs": "agree"}, "desorption": {"about": "Whole, by detailed balance with an ideal gas, assuming that every collision sticks with no barrier, on 15 sites a nm². It may react sooner. The adsorbate's atoms vibrate harmonically on a rigid slab, with imaginary modes and those under 50 cm⁻¹ raised to that, which understates the entropy of what is loosely bound.", "°C": [200, 300, 400], "rev-vdW-DF2_zero_point_change_on_adsorbing_eV": -0.01, "free_energy_of_adsorption_at_10_Pa_eV": {"rev-vdW-DF2": [-0.65, -0.34, -0.04], "r²SCAN+rVV10": [-0.89, -0.59, -0.28], "optB88-vdW": [-0.77, -0.46, -0.16]}, "log10_rate_constant_per_s": {"rev-vdW-DF2": [-3.1, 0.8, 3.5], "r²SCAN+rVV10": [-5.7, -1.4, 1.6], "optB88-vdW": [-4.3, -0.3, 2.6], "range": [2.6, 2.2, 1.9]}, "unbound_at_this_structure_or_too_weakly_bound_for_a_rate_in": ["RPBE"]}, "in_rev-vdW-DF2": {"bonded": "O to 1 Si (×2); C to 1 Si", "bonds_to_the_slab_Å": {"O6–Si(s)": [1.71], "C9–Si(s)": [1.99], "O14–Si(s)": [2.08]}, "own_bonds_Å": {"C1–C5": 1.5, "C5–O6": 1.36, "C5–C7": 1.36, "C7–C9": 1.5, "C9–C10": 1.53, "C9–O14": 1.51, "O14–Si15": 1.71, "Si15–H16": 1.49, "Si15–H17": 1.48, "Si15–H18": 1.49}, "bader_charge_e": -1.47, "bader_charges_e": {"C1": 0.03, "C5": 0.54, "O6": -1.37, "C7": -0.08, "C9": -0.17, "C10": 0.01, "O14": -1.38, "Si15": 2.77}, "work_function_eV": {"clean": 4.92, "with_it": 4.0}, "largest_move_of_a_slab_atom_Å": 0.22, "wavenumbers_cm-1": "51 70 82 128 130 135 171 173 178 208 248 270 279 318 374 381 482 518 552 607 653 670 708 742 812 889 891 919 922 939 994 1006 1016 1071 1135 1163 1300 1347 1355 1404 1416 1419 1428 1569 2180 2191 2211 2921 2929 2971 3001 3010 3032 3051", "poses_and_their_eV_above_it_on_the_structures_mesh": [["O to 1 Si (×2); C to 1 Si", 0.0], ["O to 1 Si; C to 1 Si", 0.04], ["C to 1 Ni (×2); O to 1 Si; C to 1 Si", 0.05], ["O to 1 Si; C to 1 Si (×2)", 0.08]], "structure_Å": "C1 0.00 0.00 2.93; H2 0.47 -0.37 3.85; H3 -0.32 -0.88 2.35; H4 -0.89 0.59 3.19; C5 1.00 0.81 2.16; O6 2.03 0.06 1.66; C7 0.92 2.16 2.06; H8 0.02 2.60 2.51; C9 2.00 3.12 1.65; C10 3.17 3.07 2.64; H11 3.92 3.84 2.40; H12 2.82 3.20 3.68; H13 3.65 2.09 2.56; O14 1.44 4.52 1.64; Si15 0.62 5.27 2.95; H16 1.30 4.83 4.20; H17 0.78 6.73 2.73; H18 -0.81 4.86 2.98; Si(s) 2.49 -0.30 0.06; Si(s) 2.68 2.87 -0.20; Si(s) 0.92 5.17 -0.27"}, "run_times": ["a search for a fragment's poses with the learned potential PET-MAD (108 atoms): 1,615 s on 16 vCPUs (AMD EPYC).", "relaxations with a learned potential, and not DFT (108 atoms): 45 s on one shared H100.", "rev-vdW-DF2 relaxation of a slab, 6 runs (90 to 108 atoms): 40 to 227 s each on 16 vCPUs (AMD EPYC).", "rev-vdW-DF2 single point on a slab, with a search for lower electronic states, 4 runs (90 to 108 atoms): 27 to 427 s each on 16 vCPUs (AMD EPYC).", "r²SCAN+rVV10 single point on a slab, with a search for lower electronic states, 2 runs (90 to 108 atoms): 126 to 255 s each on 16 vCPUs (AMD EPYC).", "optB88-vdW single point on a slab, with a search for lower electronic states, 2 runs (90 to 108 atoms): 44 to 117 s each on 16 vCPUs (AMD EPYC).", "RPBE single point on a slab, with a search for lower electronic states, 2 runs (90 to 108 atoms): 29 to 61 s each on 16 vCPUs (AMD EPYC).", "rev-vdW-DF2 force constants of an adsorbate by finite differences in the DFT code, 3 runs (108 atoms): 668 to 811 s each on 16 vCPUs (AMD EPYC)."]}